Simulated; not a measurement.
{"formula": "GaNbO4", "space_group": "I4_1md", "property": "band gap under pressure", "method": {"name": "r²SCAN, from cells of slightly less and more volume with the shape and atoms relaxed, at 0 K", "program": "dft", "known_error": "In our tests of r²SCAN on nine mostly stiff crystals without moments, the gap's dE/d ln V was on average 1.0 eV from the measured one and its dE/dP 7 meV per GPa, though a soft crystal's error per GPa can be many times that."}, "notes": ["The remaining notes are on the crystal's structure and ground state.", "The gap in r²SCAN is typically 20 to 30% too narrow, by our tests."], "values": {"gap_slope_with_pressure_meV_per_GPa": 4.6, "gap_slope_with_log_volume_eV": -1.02, "least_direct_gap_slope_with_log_volume_eV": -1.02, "hydrostatic_bulk_modulus_GPa": 220}, "structure": {"cell": {"a": 6.566, "c": 6.049}, "sites": [["Ga", "4a", 0, 0, 0], ["Nb", "4a", 0, 0, 0.4901], ["O", "8b", 0, 0.1956, 0.7546], ["O", "8b", 0, 0.2006, 0.2592]], "relaxed_in": "r²SCAN", "starting_structure": "a calculated one from the Alexandria database"}, "ground_state": {"method": "r²SCAN", "program": "dft", "energy_above_hull_meV_per_atom": 52, "band_gap_eV": 2.38, "magnetic_order": "none"}, "notes_on_the_results": {"notes": ["With 2% less and more volume (steps of 0.02 in ln V), and the shape and atoms relaxed, the pressure changes by +4.63 and −4.19 GPa, which is a bulk modulus of 220 GPa. Each 1% of volume changes a by 0.39% and c by 0.23%.", "The r²SCAN gap changes by +22 meV when squeezed and by −19 meV when stretched, so dE/d ln V is −1.02 eV and dE/dP is 4.6 meV per GPa.", "The gap stays direct, so the least direct gap has nearly the same slope.", "The remaining notes are on the crystal's structure and ground state.", "The crystal lies 52 meV per atom above another structure of this formula, one from the Materials Project in space group C2/m."]}, "run_times": {"this_property": ["r²SCAN relaxation in a fixed cell, 5 runs (12 atoms, 7×7×7 k-mesh): from 9 s (1 step) to 12 s (4 steps) on 16 vCPUs (AMD EPYC), summing to 51 s.", "r²SCAN single point with band energies, 3 runs (12 atoms, 4×4×4 k-mesh): from 10 s (bands at 36 k-points) to 11 s (bands at 38 k-points) on 4 vCPUs (AMD EPYC), summing to 32 s.", "Together these used 16 vCPU-minutes."]}}